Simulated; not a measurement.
{"formula": "Pb2Cu10O4(SeO3)4Cl7", "space_group": "Cm", "property": "magnetic ordering temperature, exchange couplings and magnons", "method": {"name": "r²SCAN+U+rVV10 (U = 3 eV on Cu) fit to collinear orders' energies, with a classical Monte Carlo", "program": "The DFT code and UppASD 6.0.2", "known_error": "Our tests had too few crystals with such spins to give its error."}, "notes": ["These values belong to the calculated collinear order, which may well not be the real one, and another order would have others.", "The couplings are from the energies of collinear orders, with the relaxed crystal held. 21 runs were made, in cells of up to 78 atoms. The k-meshes have 12 to 16 points.", "Without a U, this fit gave KCuF₃ five times its measured temperature, so with spins on Cu its temperatures may be far too high.", "The Curie–Weiss temperature is much rougher than an ordering temperature, and can have the wrong sign where couplings compete.", "A coupling's neighbours are the number of such pairs that an atom of its first site has, on average.", "With the same couplings, quantum spins S would have mean-field and Curie–Weiss temperatures (S + 1)/S times as large as these classical ones.", "With a U the couplings and magnons may still be too strong. Classical spins order too low, which can hide that in the temperature.", "An element's sites are numbered as they come in the structure.", "The values leave out spin–orbit coupling.", "The remaining notes are on the crystal's structure and ground state.", "In our tests on ten oxides and oxychlorides of divalent Cu, the gap in r²SCAN with a U missed measured ones by 0.4 eV on average, and was from 1.0 too narrow to 0.4 too wide.", "r²SCAN+U+rVV10 can choose the wrong magnetic order, or give one to a crystal that really has none.", "Where Cu is beyond divalent, the gap and the moments can be false: r²SCAN with a U gave both to LaCuO₃, whose films are paramagnetic metals (Wang et al., arXiv:2504.07369, 2025)."], "caution": "Some of these results are doubtful; see the notes after them.", "structure": {"cell": {"a": 18.393, "b": 6.128, "c": 12.702, "beta": 110}, "sites": [["Pb", "2a", 0, 0, 0], ["Pb", "2a", 0.4499, 0, 0.6807], ["Cu", "2a", 0.1506, 0, 0.8787], ["Cu", "2a", 0.2976, 0, 0.8007], ["Cu", "2a", 0.6229, 0, 0.4781], ["Cu", "2a", 0.7237, 0, 0.8385], ["Cu", "2a", 0.7247, 0, 0.3397], ["Cu", "2a", 0.8257, 0, 0.1994], ["Cu", "4b", 0.1761, 0.2398, 0.1149], ["Cu", "4b", 0.2736, 0.2455, 0.5701], ["Se", "2a", 0.1234, 0, 0.6057], ["Se", "2a", 0.3257, 0, 0.0727], ["Se", "2a", 0.542, 0, 0.1824], ["Se", "2a", 0.9063, 0, 0.4973], ["Cl", "2a", 0.0212, 0, 0.7741], ["Cl", "2a", 0.2202, 0, 0.3213], ["Cl", "2a", 0.4273, 0, 0.9043], ["Cl", "2a", 0.5018, 0, 0.4743], ["Cl", "2a", 0.6292, 0, 0.8965], ["Cl", "2a", 0.8181, 0, 0.7797], ["Cl", "2a", 0.9474, 0, 0.2059], ["O", "2a", 0.133, 0, 0.0174], ["O", "2a", 0.1817, 0, 0.7451], ["O", "2a", 0.2668, 0, 0.933], ["O", "2a", 0.3161, 0, 0.6624], ["O", "2a", 0.6115, 0, 0.3105], ["O", "2a", 0.7194, 0, 0.1903], ["O", "2a", 0.7298, 0, 0.4894], ["O", "2a", 0.8377, 0, 0.369], ["O", "4b", 0.071, 0.2862, 0.1193], ["O", "4b", 0.1641, 0.2134, 0.5624], ["O", "4b", 0.2851, 0.2146, 0.1148], ["O", "4b", 0.377, 0.2852, 0.5599]], "relaxed_in": "r²SCAN+U+rVV10 (U = 3 eV on Cu)", "starting_structure": "a measured one from the Crystallography Open Database"}, "values": {"curie_temperature_K": null, "mean_field_temperature_K": 127, "curie_weiss_temperature_K": -48, "model_keeps_the_order": true, "magnon_bandwidth_meV": 63, "mean_spins_with_what_they_induce_μB": {"Cu5": 1.0, "Cu3": 1.0, "Cu6": 1.0, "Cu2": 1.0, "Cu1": 1.0, "Cu7": 1.0, "Cu8": 1.0}, "chief_couplings": [{"pair": "Cu5–Cu3", "distance_Å": 2.98, "neighbours": 1, "spins": "opposed", "J_meV": -3.0}, {"pair": "Cu5–Cu6", "distance_Å": 2.98, "neighbours": 1, "spins": "opposed", "J_meV": -5.0}, {"pair": "Cu6–Cu7", "distance_Å": 3.04, "neighbours": 2, "spins": "opposed", "J_meV": -11.4}, {"pair": "Cu3–Cu8", "distance_Å": 3.04, "neighbours": 2, "spins": "opposed", "J_meV": -11.6}, {"pair": "Cu8–Cu8", "distance_Å": 3.12, "neighbours": 1, "spins": "parallel", "J_meV": 6.1}, {"pair": "Cu5–Cu7", "distance_Å": 3.12, "neighbours": 2, "spins": "parallel", "J_meV": 4.4}, {"pair": "Cu5–Cu8", "distance_Å": 3.16, "neighbours": 2, "spins": "parallel", "J_meV": 3.3}, {"pair": "Cu2–Cu1", "distance_Å": 3.18, "neighbours": 1, "spins": "opposed", "J_meV": -32.3}, {"pair": "Cu2–Cu8", "distance_Å": 3.19, "neighbours": 2, "spins": "parallel", "J_meV": 2.8}, {"pair": "Cu7–Cu7", "distance_Å": 3.19, "neighbours": 1, "spins": "parallel", "J_meV": 3.5}]}, "ground_state": {"method": "r²SCAN+U+rVV10", "program": "dft", "energy_above_hull_meV_per_atom": 18, "magnetic_order": "ferrimagnetic", "kind_of_order_is_decided_in_this_method": false}, "notes_on_the_results": {"notes": ["They are fitted to E = −Σ J e·e over pairs of unit vectors, so a positive J favours parallel spins. There are 16 couplings, out to 6.2 Å, which take in those of longer bonds. Of the couplings, 6 are too small to tell from none, and taken as none. The fit has no separate term for 22 bonds within that reach, the shortest at 5.24 Å, so their couplings are either missing or taken in by others. The fit misses the energies by 0.32 meV per spin, where those energies span 20 meV per spin. So large a misfit could hide weak couplings that matter, so the results are rough.", "All of one atom's couplings add up to: Cu5 +23.4, Cu3 +26.2, Cu6 +27.8, Cu2 +37.9, Cu1 +32.3, Cu7 +19.3, Cu8 +23.8 meV. In such a sum each counts as positive where it favours this order. In the model, parallel spins lie 19 meV per spin above this order, with the structure held.", "In the model this order is stable against every small turn, so no spiral, canting or other order lies lower.", "In a classical Monte Carlo (UppASD) it orders at 3.1 K, against 127 K in mean field. Its couplings of over a twentieth of the strongest join the spins only into chains. The Monte Carlo's figure then rests on what little holds the order together, and on the shape of the sample that was simulated, so it isn't given as a value. Whether and where the real crystal orders would also depend on quantum fluctuations and on the anisotropy, which is left out. In a ferrimagnet the Curie–Weiss temperature describes only the susceptibility far above the transition, and says little about the transition itself.", "The magnons are from linear spin-wave theory without anisotropy, and some spins twist almost freely, at least in one direction, so no stiffness is given for the long waves.", "The remaining notes are on the crystal's structure and ground state.", "The crystal's relaxation began in space group C2/m with 39 atoms in the primitive cell, and didn't keep that symmetry.", "The magnetic order is undecided, since the lowest states are too close to rank with confidence.", "The gap depends on the order: in r²SCAN+U+rVV10 and on the same k-points, another state, with opposed spins and no net moment, has a gap that is 0.05 eV wider."]}, "run_times": {"this_property": ["r²SCAN+U+rVV10 single point, 21 runs (spin-polarised): from 19 s (39 atoms, 16 k-points) to 2.6 min (78 atoms, 12 k-points) on 16 vCPUs, summing to 15 min.", "UppASD, classical Heisenberg Monte Carlo temperature scan with the model's ground state and spin waves (9 spins and 15 couplings per cell, supercells of some thousands of spins): 60 s on 16 vCPUs (AMD EPYC).", "Together these used 4.2 vCPU-hours."]}}